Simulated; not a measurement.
{"formula": "Ca3Cu2Zn2P4", "space_group": "P-3m1", "property": "dielectric response", "method": {"name": "r²SCAN perturbation theory, at 0 K", "program": "dft", "known_error": "In our tests against measurements, in r²SCAN, electronic permittivities over 5, in transition metals' compounds, were typically 16% too high (12 crystals), and static ones under 20 in those compounds were 13% off (10, mostly measured at room temperature)."}, "notes": ["Our six compounds of Cu had electronic permittivities 15 to 38% too high.", "The indices and the reflectance, at normal incidence, hold well below the gap and above the vibrations, and the polarisability is by Clausius and Mossotti's relation. A single permittivity is a mean over directions, and the single index and the reflectance follow from the mean electronic permittivity. The principal indices are listed lowest first, and the birefringence is their spread.", "Tensors have x along a and y in the plane of a and b, and a Born tensor is that of the atom at its site's listed position, with a row for each direction of the field. An element's sites are numbered in the structure's order.", "The listed frequencies are harmonic, at Γ and transverse, with each degenerate set given once. Stability away from Γ wasn't calculated."], "caution": "Some of these results are doubtful; see the notes after them.", "structure": {"cell": {"a": 4.014, "c": 14.676}, "sites": [["Ca", "1a", 0, 0, 0], ["Ca", "2c", 0, 0, 0.268], ["Cu", "2d", "1/3", "2/3", 0.1352], ["Zn", "2d", "1/3", "2/3", 0.5621], ["P", "2d", "1/3", "2/3", 0.3904], ["P", "2d", "1/3", "2/3", 0.8658]], "relaxed_in": "r²SCAN", "starting_structure": "a measured one from the Crystallography Open Database"}, "values": {"static_permittivity": 18.0, "electronic_permittivity": 10.6, "ionic_permittivity": 7.42, "refractive_index": 3.25, "principal_refractive_indices": [3.082, 3.338, 3.338], "birefringence": 0.256, "reflectance_below_the_gap": 0.281, "electronic_polarisability_Å3_per_formula_unit": 37.2, "static_permittivity_tensor": [[16.9, 0, 0], [0, 16.9, 0], [0, 0, 20.2]], "electronic_permittivity_tensor": [[11.1, 0, 0], [0, 11.1, 0], [0, 0, 9.5]], "born_charges_e": [{"site": "Ca1", "mean": 2.58, "tensor": [[2.29, 0, 0], [0, 2.29, 0], [0, 0, 3.16]]}, {"site": "Ca2", "mean": 2.54, "tensor": [[2.26, 0, 0], [0, 2.26, 0], [0, 0, 3.11]]}, {"site": "Cu", "mean": 0.18, "tensor": [[0.31, 0, 0], [0, 0.31, 0], [0, 0, -0.09]]}, {"site": "Zn", "mean": 1.73, "tensor": [[1.88, 0, 0], [0, 1.88, 0], [0, 0, 1.43]]}, {"site": "P1", "mean": -3.03, "tensor": [[-2.98, 0, 0], [0, -2.98, 0], [0, 0, -3.13]]}, {"site": "P2", "mean": -2.71, "tensor": [[-2.62, 0, 0], [0, -2.62, 0], [0, 0, -2.89]]}], "infrared_active_frequencies_cm-1": [70, 98, 156, 170, 174, 212, 246, 273, 294, 299], "permittivity_that_each_adds": [0.01, 0.01, 0.01, 0.17, 1.23, 3.37, 0.0, 1.81, 0.01, 0.79], "other_optical_frequencies_cm-1": [63, 97, 108, 134, 166, 188, 256, 284, 301, 322], "highest_polar_longitudinal_frequency_cm-1": 333}, "ground_state": {"method": "r²SCAN", "program": "dft", "energy_above_hull_meV_per_atom": 0, "magnetic_order": "none"}, "notes_on_the_results": {"notes": ["Of the 7.42 that the ions add to the mean permittivity, 3.37 comes from the vibration at 212 cm⁻¹ (kinetic energy 49% Ca and 47% P), 1.81 from that at 273 cm⁻¹ (75% P and 21% Zn) and 1.23 from that at 174 cm⁻¹ (68% Ca and 26% Cu). The lowest vibration that adds 0.1 or more is at 170 cm⁻¹ (43% P, 32% Cu and 18% Ca), and adds 0.17. The polar vibrations' mean frequency, weighted by what each adds and taken over inverse squares, is 218 cm⁻¹.", "The lowest optical vibration's kinetic energy is 33% Zn, 24% P, 21% Cu and 21% Ca, and the highest one's 72% P and 27% Ca.", "With so narrow a gap the electronic permittivity can be far off.", "The structure's symmetry forbids piezoelectricity.", "The remaining notes are on the crystal's structure and ground state.", "In r²SCAN, a gap as narrow as this crystal's is often half the real one, or less."]}, "run_times": {"this_property": ["r²SCAN DFPT Γ-point phonons, permittivity and Born charges with their ground state (11 atoms, 225 k-points, 1,800-point k-mesh for the field's response in a reduced basis): 27 min on 16 vCPUs (Intel Xeon)."]}}